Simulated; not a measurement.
{"molecule": "Zn(SiCl3)Cl", "what": "The cross section and rate for the ionisation of chloro(trichlorosilyl)zinc by electrons, with its polarisability, in the gas", "formula": "Cl4SiZn", "ligands": {"SiCl3": "trichlorosilyl"}, "about": "Each species is calculated as one molecule in vacuum, in its lowest form found. Molecules are chosen to fill series, and some have never been made.", "series": ["The ions of ZnClX, in the gas"], "method": {"structure": "The lowest form found of the neutral, a singlet, from starts that the learned potential OrbMol-v2 proposed. It was relaxed in ωB97X-D3(BJ), in PySCF.", "cross_section": "The binary-encounter-Bethe (BEB) model of Kim and Rudd (Phys. Rev. A 50, 3954), a formula with no fitted constant, on the binding and kinetic energies of Hartree–Fock orbitals from PySCF 2.15.1. Those are in def2-TZVP. The level with the largest share (95%) of the orbital that ωB97X-D3(BJ)'s ion lacks is moved to ωB97M-V's vertical ionisation energy, as is any that lies above that, and the others keep Hartree–Fock's energies, which are often too deep. The rates depend strongly on those levels, so they're rougher than the peak. It's the total over all the ions that a collision gives, but leaves out excitation followed by autoionisation. Orbitals of like energies are listed together. Atoms beyond Ne have that basis uncontracted, and SBKJC core potentials, after Huo and Kim (Chem. Phys. Lett. 319, 576). Ionisation from those cores is left out.", "on_G₀W₀'s_levels": "The same sum, on ωB97X-D3(BJ)'s orbitals in that basis, with their binding energies from PySCF's G₀W₀ (density-fitted, by analytic continuation), and with no level moved. Each estimates a band of the photoelectron spectrum, without spin–orbit coupling, though beyond about 20 eV a real band often breaks up into satellites. Levels that DFT puts deeper than 40 eV only keep DFT's energies, and are marked so. A level's make-up is Löwdin's, in the free atoms' orbitals.", "dipole_and_polarisability": "ωB97M-V without its VV10 term, in PySCF, with all electrons in x2c-TZVPPall and diffuse functions. The polarisability is the electronic part alone, from the dipole in small static fields."}, "checks_against_measurements": ["On 13 measured peak cross sections of main-group molecules (etchants, CO2 and halides of Si, Ga, Ge and Sn), BEB on Hartree–Fock's levels is off by a mean of 1.54 Å² (20.6%), and it misses the limits that were set beforehand (20% in values, 50% in their differences, and 85% of those with the right sign). Its mean signed error is -9.8%, and its largest is 3.71 Å². Its differences between related molecules are 38% off, and 10 of the 11 that are clearly not zero have the right sign. On those 13, BEB on G₀W₀'s levels is off by 22.7%, and misses the limits too. On 7 more (alcohols, oxides of nitrogen and C2H2), which are too few to judge, the two are off by 12.5% and 20.6%, or 16.1% and 19.5% with a rough value for SiMe4.", "The rates, and the cross sections away from the peak, aren't checked.", "On 240 measured photoelectron bands up to 20 eV, of 50 small closed-shell molecules with no metal (matched in order), G₀W₀ is off by a mean of 0.24 eV (1.6%) and at most 1.0 eV, which passes the limit of 3% that was set beforehand. On 58 measured first bands of closed shells, many with heavy atoms, G₀W₀ is off by a mean of 0.15 eV (1.3%) and at most 0.5 eV, which passes the limit of 3% that was set beforehand. Radicals' aren't checked.", "On 16 measured polarisabilities (of hydrides, halides, three metallocenes and OsO4), ωB97M-V is off by a mean of 0.31 Å³ (3.6%), which passes the limit of 6% that was set beforehand, as do its trends. It had no case like this one, so this counts as unchecked."], "vertical_ionisation_energy_eV": {"ωB97M-V": 10.57, "PBE0-D3(BJ)": 10.33, "r²SCAN-D4": 10.19, "B2GP-PLYP-D3(BJ)": 10.5, "CCSD(T)": 10.61}, "Hartree–Fock_orbitals_[binding_eV,kinetic_eV,electrons]": [[11.0, 22.9, 2, "moved to the ionisation energy"], [12.4, 25.3, 4], [12.7, 24.9, 2], [13.1, 24.2, 4], [13.8, 22.6, 4], [13.9, 28.7, 2], [15.2, 20.6, 2], [15.8, 21.8, 4], [19.3, 22.4, 2], [23.2, 291.1, 6], [23.4, 303.1, 4], [29.1, 22.1, 2], [30.2, 14.9, 4], [31.3, 12.5, 2], [107.9, 151.2, 6], [160.2, 79.2, 2]], "BEB_cross_section_Å²": {"12 eV": 0.201, "15 eV": 1.82, "20 eV": 5.95, "30 eV": 11.5, "50 eV": 16.0, "70 eV": 16.9, "100 eV": 16.4, "200 eV": 13.0, "500 eV": 7.72, "1000 eV": 4.75}, "its_peak": {"eV": 72, "Å²": 16.9}, "BEB_rate_coefficient_for_Maxwellian_electrons_m³_per_s": {"kT = 2 eV": {"value": 2.5e-16, "with_the_methods'_highest_and_lowest_ionisation_energies": [2.5e-16, 2.8e-16]}, "kT = 3 eV": {"value": 2.6e-15, "with_the_methods'_highest_and_lowest_ionisation_energies": [2.6e-15, 2.8e-15]}, "kT = 5 eV": {"value": 2e-14, "with_the_methods'_highest_and_lowest_ionisation_energies": [2e-14, 2.1e-14]}, "kT = 10 eV": {"value": 1.1e-13, "with_the_methods'_highest_and_lowest_ionisation_energies": [1.1e-13, 1.1e-13]}}, "on_G₀W₀'s_levels": {"G₀W₀_levels_[binding_eV,kinetic_eV,electrons,make-up]": [[10.7, 23.9, 2, "59% Cl 3p"], [11.7, 28.6, 4, "98% Cl 3p"], [12.0, 25.3, 2, "100% Cl 3p"], [12.4, 24.3, 4, "98% Cl 3p"], [13.0, 22.9, 4, "98% Cl 3p"], [13.2, 34.3, 2, "81% Cl 3p"], [14.3, 27.0, 2, "53% Cl 3p, 29% Si 3p"], [14.8, 22.6, 4, "79% Cl 3p"], [17.6, 113.7, 2, "38% Cl 3p, 33% Zn 3d"], [18.4, 300.9, 8, "99% Zn 3d"], [18.6, 175.2, 2, "58% Zn 3d"], [24.7, 18.6, 2, "91% Cl 3s"], [25.5, 15.0, 4, "86% Cl 3s"], [26.6, 12.3, 2, "74% Cl 3s"], [92.1, 150.5, 6, "100% Zn 3p", "DFT's"], [139.3, 78.8, 2, "99% Zn 3s", "DFT's"]], "BEB_cross_section_Å²": {"12 eV": 0.226, "15 eV": 2.48, "20 eV": 7.02, "30 eV": 13.0, "50 eV": 17.8, "70 eV": 18.6, "100 eV": 18.0, "200 eV": 14.3, "500 eV": 8.57, "1000 eV": 5.28}, "its_peak": {"eV": 71, "Å²": 18.7}, "BEB_rate_coefficient_for_Maxwellian_electrons_m³_per_s": {"kT = 2 eV": 3.3e-16, "kT = 3 eV": 3.3e-15, "kT = 5 eV": 2.4e-14, "kT = 10 eV": 1.3e-13}, "agreement": "Its first level, at 10.68 eV, is 1% above ωB97M-V's vertical ionisation energy. Its peak is 10% above that on Hartree–Fock's levels, and its rate at kT = 3 eV is 25% above theirs."}, "in_ωB97M-V": {"dipole_moment_D": 0.63, "mean_polarisability_Å³": 15.9}, "atoms_in_ωB97X-D3(BJ)_Å": "Zn 0.000 0.000 0.000; Cl -0.490 3.015 -1.927; Si -0.918 1.018 -1.882; Cl -0.190 0.191 -3.602; Cl -2.951 0.821 -1.914; Cl 0.831 -0.915 1.699", "run_times": ["ωB97X-D3(BJ) relaxations of a neutral species, with its vibrations, and its single points in four functionals and with spin–orbit coupling, and its ions at that structure, its Hartree–Fock orbitals and its dipole in small fields, in PySCF (6 atoms): 536 s on 8 vCPUs (AMD EPYC).", "ωB97X-D3(BJ) single points of a neutral and its cation, with the neutral's Hartree–Fock orbitals and G0W0 levels, in PySCF (6 atoms): 147 s on 4 vCPUs (Intel Xeon)."]}